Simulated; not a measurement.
{"formula": "Na2MgRhO4", "space_group": "P2/m", "property": "magnetic ground state among collinear orders", "method": {"name": "r²SCAN", "program": "dft", "known_error": "On oxides and halides that come out as metals without a U in our tests, it told rightly whether a magnet has a net moment or is an antiferromagnet in 25 of 44, and gave moments to 32 of 38 that have no magnetic order. Its competing phases and elements may have used any of our builds. Put on one zero, their energies agreed within 0.13 meV per atom in nine of ten, but about one magnetic run in fifty ended in another state."}, "notes": ["The moments are spins alone, and a site's is that within a sphere whose radius is about 0.4 of its atom's shortest bond. That holds only a third to three quarters of a 4d or 5d ion's spin.", "A label such as O1 counts that element's sites, in the structure's order.", "Without a U, r²SCAN can turn an insulating oxide or halide with moments into a metal.", "r²SCAN can give a metal moments that are too large, or that the real one lacks, and can choose the wrong order."], "caution": "Some of these results are doubtful; see the notes after them.", "structure": {"cell": {"a": 5.222, "b": 3.082, "c": 5.554, "beta": 108.68}, "sites": [["Na", "1a", 0, 0, 0], ["Na", "1e", 0.5, 0.5, 0], ["Mg", "1f", 0, 0.5, 0.5], ["Rh", "1g", 0.5, 0, 0.5], ["O", "2m", 0.2439, 0, 0.7023], ["O", "2n", 0.2761, 0.5, 0.2973]], "relaxed_in": "r²SCAN", "starting_structure": "a calculated one from the Alexandria database"}, "values": {"magnetic_order": "ferromagnetic", "kind_of_order_is_decided_in_this_method": false, "net_moment_μB_per_formula_unit": 1.0, "magnetisation_T": 0.14, "site_moments_μB": {"Rh": 0.5, "O1": 0.13, "O2": 0.05}, "spin_polarisation_at_fermi_level_percent": -100, "whole_band_gap_of_the_insulating_spin_eV": 2.09, "list_of_orders": [{"order": "parallel spins", "energy_meV_per_magnetic_atom": 0}, {"order": "spins opposed in none of the Rh–Rh pairs at 3.08 Å, none at 5.22 Å and all at 5.55 Å", "energy_meV_per_magnetic_atom": 1.6}, {"order": "spins opposed in half of the Rh–Rh pairs at 3.08 Å, none at 5.22 Å and all at 5.55 Å", "energy_meV_per_magnetic_atom": 14.1}, {"order": "spins opposed in all of the Rh–Rh pairs at 3.08 Å, all at 5.22 Å and all at 5.55 Å", "energy_meV_per_magnetic_atom": 18.8}]}, "ground_state": {"method": "r²SCAN", "program": "dft", "energy_above_hull_meV_per_atom": 4}, "notes_on_the_results": {"notes": ["By their coarse meshes of k-points, the list's energies can be several meV off.", "The polarisation is averaged over about 0.1 eV, and is negative since it favours the minority spin.", "The magnetic order is undecided, since the lowest states are too close to rank with confidence. One of them has opposed spins and no net moment, and the values are for another.", "This is the lowest state found from 11 collinear starts. The list's distances and energies, per Rh, are from rougher runs with fewer k-points, on the structure relaxed from parallel spins. With the full k-points, and relaxed only where that promised a gain, the best other state lies 1.7 meV per Rh higher. The list leaves out further states, from +20 up.", "It is a half-metal, with its gap in the majority spin.", "The ground state leaves out spin–orbit coupling, which is strong on Rh, and can change or remove the moments, and with them the order and any gap."]}}